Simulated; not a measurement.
{"formula": "Mg2CdP2", "space_group": "P3m1", "property": "spin–orbit splittings at the band edges", "method": {"name": "r²SCAN with spin–orbit coupling", "program": "dft", "known_error": "In our tests on 11 semiconductors with no atom heavier than tellurium, r²SCAN's split-off energies were typically 5% under the measured ones (in Carrier and Wei, arXiv:cond-mat/0403409), while its gaps are usually too narrow, and its spin splittings have had only one test against measurement (Sakano et al., arXiv:1205.3005)."}, "notes": ["The bands, and so the gap, were made self-consistent with spin–orbit coupling, with no atom moved.", "Coordinates of k are in the reciprocal axes of the conventional cell.", "The remaining notes are on the crystal's structure and ground state.", "The gap in r²SCAN is typically 20 to 30% too narrow, by our tests."], "values": {"r²SCAN_gap_without_the_coupling_eV": 1.22, "r²SCAN_gap_with_the_coupling_eV": 1.21, "valence_top_at": "near k = (0.03, 0, 0)", "conduction_bottom_at": "near k = (0.43, 0, 0.33)", "valence_spin_splitting_meV": 12, "valence_spin_splitting_coefficient_α_eV_Å": 0.18, "conduction_spin_splitting_meV": 6}, "structure": {"cell": {"a": 4.161, "c": 6.659}, "sites": [["Mg", "1a", 0, 0, 0], ["Mg", "1b", "1/3", "2/3", 0.3555], ["Cd", "1c", "2/3", "1/3", 0.7226], ["P", "1a", 0, 0, 0.5834], ["P", "1c", "2/3", "1/3", 0.1289]], "relaxed_in": "r²SCAN", "starting_structure": "a guess, made by putting other elements into another crystal's structure, and relaxing or resizing it with learned potentials"}, "ground_state": {"method": "r²SCAN", "program": "dft", "energy_above_hull_meV_per_atom": 42, "magnetic_order": "none"}, "notes_on_the_results": {"notes": ["Without the coupling, the valence edge at Γ has three levels within 154 meV. With it, the second pair of levels there lies 146 meV lower than the first, and the third 170 meV lower. The closest fit to one threefold level has a split-off energy of 40 meV. That doesn't count as a value, since unrelated levels can fit so small an energy by chance.", "Without the coupling, the conduction edge isn't a threefold level that lies clear of the other bands, so it gets no split-off energy.", "Spins at the valence edge: the band's two branches lie 12 meV apart. The edge lies 0.048 Å⁻¹ from Γ, where time reversal makes them meet, and 5.0 meV higher than the band there. Near Γ they part by 2αk, with a linear coefficient α of 0.18 eV Å across [0 0 1] and next to nothing along it. The spins circle round the point at right angles to k, in Rashba's pattern. Their component along any one axis makes up at most 50% of their squared length, with each direction of k weighted by its splitting squared. Rashba's pattern makes up 100% of the spins' squared length, with the same weights.", "Spins at the conduction edge: the band's two branches lie 6.4 meV apart. The edge lies 0.198 Å⁻¹ from L, where time reversal makes them meet, and 290 meV lower than the band there. That is more than the splitting, so the edge has been moved by something else, and no linear coefficient describes it. Close to L the band's branches part by 2αk, with α of 0.12 eV Å roughly along [2 1 3] and next to nothing across it, which doesn't count as the edge's."]}, "run_times": {"this_property": ["r²SCAN+SOC single point with band energies (5 atoms, 144 k-points, with a search for the band edges over many further k-points): 8 s on 16 vCPUs (Intel Xeon)."]}}